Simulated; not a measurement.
{"step": "CH3CH2C* → CH3CHC* + H*", "face": "Rh(111)", "about": "Part of a network of reactions for the thermal atomic layer deposition of Rh on itself. The slab was cut from the crystal at rev-vdW-DF2's lattice (a = 3.811 Å), and is 6.6 Å thick, with its lowest 50% of atoms held. In rev-vdW-DF2's tests of this slab with Cl, CO and an adatom, a finer k-mesh than the energies' moved an energy of adsorption by up to 0.01 eV (0.6%), a wider cell (where the site was the same) by 0.04 eV (2.1%), and more held layers by 0.06 eV (3.0%), where the percentages are of those energies' mean size. The clean slab has no moment in rev-vdW-DF2, but r²SCAN+rVV10 has a magnetic state that is 3 meV an atom lower, which isn't used.", "method": "Plane-wave PAW DFT in our DFT code. rev-vdW-DF2 made the structures and vibrations, from starts that learned potentials proposed, and r²SCAN+rVV10, optB88-vdW and RPBE are single points on those structures. optB88-vdW is close kin to rev-vdW-DF2, so their agreement shows little, and RPBE has no dispersion, so it binds large fragments too weakly. A star marks what is adsorbed. Each fragment is alone in its cell on a clean face, where a film that grows is crowded and rough. Energies are electronic, with no zero-point energy unless they say so. The slab is Rh64, with its lowest 32 atoms held, in a cell of 1.01 nm² by 25 Å, with a dipole correction. Its k-mesh is 2×2 shifted for structures and 3×3 shifted for energies, which are extrapolated from a Gaussian smearing of 0.2 eV. Each energy had a search for lower electronic states. rev-vdW-DF2's also tested for a magnet, and the other methods have spin only where it found one. Wavenumbers are with the slab held still, so by the reduced mass the stretch of a bond to one of its atoms is too low, by up to about half where that atom is much the lighter. Reactants and products are each at their lowest found, and apart, from runs that aren't among those timed here. Atoms count as bonded within 1.22 times the sum of their covalent radii plus 0.1 Å, and hollows of different stacking aren't told apart.", "search": "The learned potential PET-MAD began 18 scans and 40 guesses with the bonds half made, and refined the lowest, which it also tried at 24 other places. Another learned potential climbed from 32 copies of the lowest tops. DFT tried 2 of the lowest paths, and a lower one may exist. Moves between sites and conformers are taken to be faster than the step. One calculator jumped between all these structures, which is the likely cause of any warning on its trajectory's energy.", "known_errors": ["Against 15 barriers of small molecules on Ru, Rh, Ir and NiAl, derived from measurements (three are those of functionals that match molecular beams, one of them RPBE), the mean absolute error was 0.41 eV (46% of the mean size) in rev-vdW-DF2, 0.50 (55%) in r²SCAN+rVV10, 0.35 (39%) in optB88-vdW and 0.16 (18%) in RPBE. On average rev-vdW-DF2 put the 7 from the gas 0.56 eV (77%) too low, the 5 splittings on the surface 0.29 eV (31%) too low and the 3 recombinations 0.28 eV (22%) too high. In rev-vdW-DF2, 29 differences between them of over 0.2 eV (0.87 on average) were 58% off, and 86% had the right sign. So rev-vdW-DF2 missed our pass mark (0.2 eV and 25%, with differences under 50% off and 85% right in sign). RPBE met it. Trends between faces are barely tested. No measured case had a halogen, a precursor or a large ligand, or was on Mo or a silicide.", "A random 162 steps were searched again on PET-MAD alone, about three times as hard and from another seed. In rev-vdW-DF2 its top was over 0.1 eV lower (about 14% of a typical barrier) in 24, and that much higher in 11. Only 10 of the lower ones were converged saddles that lead to the products, and those were at most 0.5 eV lower.", "As a test of the program alone, VASP made r²SCAN+rVV10 single points on the same structures for 1099 steps of smaller fragments without spin. Its barriers differed from our DFT code's by a mean 0.004 eV (0.6% of their mean size), and by at most 0.03."], "outcome": "The top is a saddle that was converged on DFT's forces, with a negative curvature along its mode. DFT relaxations from its two sides gave the structures before and after it. Those could stop at 0.05 eV/Å, so either may be a shelf and no true minimum.", "top_above_the_reactants_eV": {"rev-vdW-DF2": 0.76, "r²SCAN+rVV10": 0.71, "optB88-vdW": 0.85, "RPBE": 0.95, "range": "0.24 eV, 29% of their mean size (0.14 eV without RPBE)"}, "reaction_energy_eV": {"rev-vdW-DF2": 0.09, "r²SCAN+rVV10": 0.01, "optB88-vdW": 0.18, "RPBE": 0.3, "range": "0.29 eV, 200% of their mean size (0.17 eV without RPBE)", "signs": "too near zero to tell"}, "rates": {"about": "By transition-state theory, at kT/h over the highest in free energy of the top and the two sides, with no tunnelling, diffusion or count of equivalent paths. Where two fragments meet, a constant is per site, and is to be multiplied by both coverages. The adsorbate's atoms vibrate harmonically on a rigid slab, with imaginary modes and those under 50 cm⁻¹ raised to that, which understates the entropy of what is loosely bound.", "°C": [200, 300, 400], "forward": {"rev-vdW-DF2_zero_point_change_to_the_top_eV": -0.15, "rev-vdW-DF2_prefactor_over_the_top_at_300_°C_per_s": "3.5e+12", "log10_rate_constant_per_s": {"rev-vdW-DF2": [6.1, 7.3, 8.1], "r²SCAN+rVV10": [6.5, 7.6, 8.4], "optB88-vdW": [5.1, 6.4, 7.4], "RPBE": [4.0, 5.5, 6.6], "range": [2.5, 2.1, 1.8], "range_without_RPBE": [1.4, 1.2, 1.0]}}, "backward": {"rev-vdW-DF2_zero_point_change_to_the_top_eV": 0.0, "rev-vdW-DF2_prefactor_over_the_top_at_300_°C_per_s": "1.1e+13", "log10_rate_constant_per_s": {"rev-vdW-DF2": [6.0, 7.3, 8.2], "r²SCAN+rVV10": [5.5, 6.9, 7.9], "optB88-vdW": [5.8, 7.1, 8.1], "RPBE": [6.0, 7.3, 8.2], "range": [0.5, 0.4, 0.3], "range_without_RPBE": [0.5, 0.4, 0.3]}}}, "in_rev-vdW-DF2": {"apart": {"CH3CH2C*": "C to 3 Rh", "CH3CHC*": "C to 3 Rh; C to 1 Rh", "H*": "H to 3 Rh"}, "along_the_path": {"before": {"eV_against_the_top_on_the_structures_mesh": -0.74, "parting_C2–H4_Å": 1.1, "bonded": "C to 3 Rh"}, "top": {"eV_against_the_top_on_the_structures_mesh": 0.0, "parting_C2–H4_Å": 1.6, "bonded": "C to 3 Rh; C to 1 Rh; H to 1 Rh"}, "after": {"eV_against_the_top_on_the_structures_mesh": -0.61, "parting_C2–H4_Å": 2.69, "bonded": "C to 3 Rh; C to 1 Rh; H to 3 Rh"}}, "at_the_top": {"bonds_to_the_slab_Å": {"C1–Rh(s)": [1.96, 1.96, 2.04], "C2–Rh(s)": [2.28], "H4–Rh(s)": [1.64]}, "own_bonds_Å": {"C1–C2": 1.44, "C2–H3": 1.1, "C2–C5": 1.51, "C5–H6": 1.1, "C5–H7": 1.1, "C5–H8": 1.1}, "bader_charge_e": -0.21, "bader_charges_e": {"C1": -0.34, "C2": -0.03, "H3": 0.07, "H4": -0.01, "C5": 0.04, "H6": 0.02, "H7": 0.03, "H8": 0.02}, "work_function_eV": {"clean": 5.43, "with_it": 4.73}, "d_band_centre_of_the_bonded_atoms_when_clean_eV": -1.77, "largest_move_of_a_slab_atom_Å": 0.16, "wavenumbers_cm-1": "836i 90 121 180 248 289 402 444 523 587 905 967 1036 1055 1182 1305 1350 1416 1421 1810 2921 2981 2998 3019", "structure_Å": "C1 0.00 0.00 1.25; C2 -0.85 -0.49 2.30; H3 -0.48 -1.39 2.81; H4 -2.03 -1.32 1.62; C5 -1.63 0.46 3.19; H6 -2.46 -0.06 3.70; H7 -0.95 0.87 3.96; H8 -2.04 1.30 2.61; Rh(s) 1.32 -0.86 0.08; Rh(s) -0.08 1.57 0.08; Rh(s) -1.49 -0.86 0.14"}}, "run_times": ["a search for a fragment's poses with the learned potential PET-MAD (72 atoms): 327 s on 16 vCPUs (AMD EPYC).", "a search for a step's saddles with the learned potential PET-MAD (72 atoms): 998 s on 16 vCPUs (AMD EPYC).", "rev-vdW-DF2 search for a saddle and its ends in our DFT code, with the learned potential PET-MAD choosing the steps (72 atoms): 654 s on 16 vCPUs (AMD EPYC).", "rev-vdW-DF2 relaxation of a slab in our DFT code (64 atoms): 27 s on 16 vCPUs (AMD EPYC).", "rev-vdW-DF2 single point on a slab in our DFT code, with a search for lower electronic states, 3 runs (64 to 72 atoms): 18 to 412 s each on 16 vCPUs (AMD EPYC).", "r²SCAN+rVV10 single point on a slab in our DFT code, with a search for lower electronic states, 2 runs (64 to 72 atoms): 101 to 202 s each on 16 vCPUs (AMD EPYC).", "optB88-vdW single point on a slab in our DFT code, with a search for lower electronic states, 2 runs (64 to 72 atoms): 40 to 86 s each on 16 vCPUs (AMD EPYC).", "RPBE single point on a slab in our DFT code, with a search for lower electronic states, 2 runs (64 to 72 atoms): 29 to 51 s each on 16 vCPUs (AMD EPYC).", "searches for saddles and their ends with a learned potential, and not DFT (72 atoms): 18 s on one shared H100.", "rev-vdW-DF2 force constants of an adsorbate by finite differences in our DFT code, 2 runs (72 atoms): 454 to 480 s each on 16 vCPUs (AMD EPYC)."]}